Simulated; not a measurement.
{"formula": "IrPdGe2", "space_group": "Pmc2_1", "property": "optical response and colour of a metal", "method": {"name": "r²SCAN", "program": "dft", "known_error": "In our tests on 21 metals, its reflectance near 633 nm missed the measured one by 4 percentage points in the median, but by 19 to 28 in copper, TiN and AuAl₂, and in an earlier test by 38 in VN."}, "notes": ["The spectrum is that of independent particles, without local fields or spin–orbit coupling. The free electrons' damping isn't calculated, but taken as 0.1 eV. The transitions between bands are smeared by 0.1 eV, and their lifetimes, which would smooth peaks and dips, are left out.", "A reflectance is a flat surface's at normal incidence, and the colour is that of its mirror reflection in daylight. They and ε are means over polarisations. The film is free-standing and has that mean ε, and the sunlight is AM1.5G. The sphere is far smaller than the wavelength, and a value for a range is a mean over photon energy.", "The lowest plasmon is taken as the first energy at which ε₁ rises through zero with an ε₂ under 2, or under 5 if that zero is sharp. The strongest peak of energy loss can lie far higher. Over 8 eV ε₁ often grazes zero, so the plasmon can be many eV wide, and another zero could have counted. Its energy hasn't been tested against measurement."], "structure": {"cell": {"a": 3.631, "b": 6.266, "c": 5.573}, "sites": [["Ir", "2a", 0, 0.0469, 0], ["Pd", "2b", 0.5, 0.4448, 0.0007], ["Ge", "2a", 0, 0.3246, 0.3134], ["Ge", "2b", 0.5, 0.1599, 0.6926]], "relaxed_in": "r²SCAN", "starting_structure": "a calculated one from the Open Quantum Materials Database"}, "values": {"unscreened_plasma_energy_of_free_electrons_eV": 3.67, "least_unscreened_plasma_energy_over_polarisations_eV": 2.58, "polarisation_of_plasmon_and_onset": "along a", "lowest_plasmon_eV": 19.31, "interband_onset_eV": null, "reflectance_percent": {"450 nm": 50, "550 nm": 51, "633 nm": 50, "650 nm": 50}, "permittivity_at_633_nm": {"ε1": 7.2, "ε2": 19}, "interband_ε2": {"0.5 eV": 17, "0.75 eV": 25, "1 eV": 22, "1.25 eV": 22, "1.5 eV": 27, "2 eV": 19, "3 eV": 16, "5 eV": 11}, "colour_CIELAB": {"L*": 77, "a*": -2, "b*": 1, "C*": 2}, "sunlight_absorbed_by_an_opaque_piece_percent": 48, "daylight_through_a_10_nm_film_percent": 22, "width_of_hyperbolic_range_eV": 0.0, "absorption_of_a_small_sphere_in_water_um2_per_um3": {"400 to 700 nm": 11, "700 to 1350 nm": 4.0}, "mean_interband_ε2_from_800_to_2500_nm": 23}, "ground_state": {"method": "r²SCAN", "program": "dft", "energy_above_hull_meV_per_atom": 0, "magnetic_order": "none"}, "notes_on_the_results": {"notes": ["The free electrons' plasma energy is 3.67 eV (5.0 along a, 2.6 along b and 2.9 along c). The plasmon is given for light polarised along a, where the crystal conducts best. That polarisation's ε₁ first rises through zero at 0.84 eV, but with an ε₂ of 28 that is too damped to count as a plasmon. The lowest zero that is sharp, or has little loss, is the plasmon at 19.31 eV.", "Up to 8 eV, the mean ε₂ of the transitions between bands has a local peak of 27 at 1.5 eV. For light polarised along a, the ε₂ of the transitions between bands is already over 1 at 0.3 eV, the lowest energy that is looked at, so no onset is given. A clear window, in which it stays under 1 just above the plasmon, is looked for only where the plasmon lies under 5 eV.", "At 633 nm, by axis, ε is −1.2 + 25i along a, 12 + 19i along b and 11 + 15i along c. Depending on the polarisation, it reflects 58% along a, 48% along b and 43% along c, a contrast of 15 points.", "The absorption of a small sphere of it in water has no strong, clear peak between 0.5 and 5 eV, but rises to 39 μm² per μm³ by 5 eV. The sphere's plasmon needs ε₁ near −3.5 and a small ε₂.", "From 1.57 eV to 4.27 eV, ε₁ is negative for one polarisation and positive for another, and that is the widest of several such stretches. But to count as hyperbolic it has to be larger in size than ε₂ in both, and no such range is 0.05 eV wide. Within that stretch it comes nearest at 2.56 eV, where ε is −3.6 + 18i along a, 1.8 + 23i along b and 11 + 15i along c."]}, "run_times": {"this_property": ["r²SCAN single point with independent-particle optics (8 atoms, 480 k-points, 59 empty bands, k·p interpolation between the k-points): 54 min on 4 vCPUs (AMD EPYC)."]}}